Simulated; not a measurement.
{"formula": "Bi2ReO6", "space_group": "Aea2", "property": "band gap", "method": {"name": "HSE06, without phonons or spin–orbit coupling", "program": "dft", "known_error": "In our tests HSE06 left no gap in two magnets that are measured to have one of about 1 eV or more."}, "notes": ["The calculation keeps the crystal's symmetry, so it could miss a gap that needs orbitals or charges to order, or atoms to pair.", "Spin–orbit coupling, which is left out, can open a gap in a partly filled 4d or 5d shell.", "An atomic sphere holds only a third to three quarters of a 4d or 5d ion's spin.", "The remaining notes are on the crystal's structure and ground state.", "Without a U, r²SCAN can turn an insulating oxide or halide with moments into a metal.", "r²SCAN can give a metal moments that are too large, or that the real one lacks, and can choose the wrong order."], "caution": "The crystal's structure or ground state is in some doubt; see the notes after the results.", "structure": {"cell": {"a": 5.347, "b": 16.715, "c": 5.353}, "sites": [["Bi", "8b", 0.0191, 0.1722, 0], ["Re", "4a", 0, 0, 0.4593], ["O", "8b", 0.0636, 0.1105, 0.434], ["O", "8b", 0.2406, 0.2492, 0.7299], ["O", "8b", 0.2471, 0.4851, 0.2025]], "relaxed_in": "r²SCAN", "starting_structure": "a guess, made by putting other elements into another crystal's structure, and relaxing or resizing it with learned potentials"}, "values": {"band_gap_eV": 0.0, "sizes_of_the_largest_moments_within_atomic_spheres_μB": {"Re": 0.27}}, "ground_state": {"method": "r²SCAN", "program": "dft", "energy_above_hull_meV_per_atom": 12, "band_gap_eV": 0.0, "band_gap_with_spin_orbit_eV": 0.0, "magnetic_order": "ferromagnetic", "kind_of_order_is_decided_in_this_method": false}, "notes_on_the_results": {"notes": ["Neither spin has a gap at the Fermi level in HSE06.", "The remaining notes are on the crystal's structure and ground state.", "The magnetic order is undecided, since the lowest states are too close to rank with confidence."]}, "run_times": {"this_property": ["HSE06 single point with band energies, 2 runs (18 atoms, 75 k-points, bands at 11 k-points, spin-polarised): 68 to 76 s each on 16 vCPUs (AMD EPYC).", "PBEsol+U single point, 4 runs (18 atoms, 15 k-points, spin-polarised): 8 to 9 s each on 4 vCPUs (AMD EPYC), summing to 33 s.", "PBEsol+U search for the lowest filling of the orbitals (18 atoms, 15 k-points, spin-polarised, light settings): 76 s on 4 vCPUs (AMD EPYC).", "PBEsol+U single point, 2 runs (18 atoms, 15 k-points, spin-polarised): 7 s each on 4 vCPUs (AMD EPYC).", "Together these used 47 vCPU-minutes."]}}